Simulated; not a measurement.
{"formula": "Ba7CoV6O21Cl4", "space_group": "Cmcm", "property": "electric field gradients and quadrupole couplings", "method": {"name": "r²SCAN+U (U = 2.3 eV on Co and 1 eV on V)", "program": "dft", "known_error": "In our tests on 74 crystals, none a known magnet or with a U, 83 quadrupole couplings lay typically 10% from the measured ones, but small ones can be far off, and in four salts with nearly degenerate d orbitals Fe's Mössbauer splittings were mostly 1.6 to 3 times too large."}, "notes": ["The gradients are for atoms at rest. Vzz is the tensor's principal value of largest size. A coupling is the size of eQVzz/h, for the isotope's tabulated quadrupole moment Q (Stone, IAEA, INDC(NDS)-0833, 2021). A site's number counts its element's sites in the structure's order.", "The gradients are those of the magnetic state, whose order, uneven filling of the orbitals or slight distortion can give a site a gradient or an asymmetry that the structure's symmetry forbids. Where it makes a site's atoms differ, the largest is given. An NQR line leaves out the hyperfine field of that order, which would split it.", "The remaining notes are on the crystal's structure and ground state.", "In our tests on oxides, the gap in r²SCAN with a U missed measured ones by 0.5 eV on average, and was about as often too wide as too narrow.", "r²SCAN+U can choose the wrong magnetic order, or give one to a crystal that really has none."], "caution": "Some of these results are doubtful; see the notes after them.", "structure": {"cell": {"a": 16.756, "b": 10.601, "c": 14.803}, "sites": [["Ba", "4c", 0, 0.1377, 0.25], ["Ba", "8g", 0.1524, 0.6948, 0.25], ["Ba", "16h", 0.1459, 0.3087, 0.0381], ["Co", "4a", 0, 0, 0], ["V", "8f", 0, 0.492, 0.1375], ["V", "16h", 0.1711, 0.0035, 0.1316], ["O", "4c", 0, 0.5565, 0.25], ["O", "8f", 0, 0.3332, 0.1263], ["O", "8g", 0.1464, 0.98, 0.25], ["O", "16h", 0.085, 0.4552, 0.5914], ["O", "16h", 0.0885, 0.0737, 0.0852], ["O", "16h", 0.1942, 0.1378, 0.588], ["O", "16h", 0.2468, 0.1037, 0.1171], ["Cl", "8f", 0, 0.183, 0.6105], ["Cl", "8g", 0.1647, 0.3265, 0.25]], "relaxed_in": "r²SCAN+U (U = 2.3 eV on Co and 1 eV on V)", "starting_structure": "a calculated one from the Materials Project"}, "values": {"sites": {"Ba1": {"Vzz_1e21_V_per_m2": -8.14, "asymmetry": 0.25, "isotope": "137Ba", "quadrupole_coupling_size_MHz": 46.4, "highest_NQR_line_MHz": 23.5}, "Ba2": {"Vzz_1e21_V_per_m2": 5.15, "asymmetry": 0.62, "isotope": "137Ba", "quadrupole_coupling_size_MHz": 29.4, "highest_NQR_line_MHz": 15.6}, "Ba3": {"Vzz_1e21_V_per_m2": 4.84, "asymmetry": 0.63, "isotope": "137Ba", "quadrupole_coupling_size_MHz": 27.6, "highest_NQR_line_MHz": 14.7}, "Co": {"Vzz_1e21_V_per_m2": 8.23, "asymmetry": 0.43, "isotope": "59Co", "quadrupole_coupling_size_MHz": 83.5, "highest_NQR_line_MHz": 17.6}, "V1": {"Vzz_1e21_V_per_m2": 5.2, "asymmetry": 0.66, "isotope": "51V", "quadrupole_coupling_size_MHz": 6.54, "highest_NQR_line_MHz": 1.34}, "V2": {"Vzz_1e21_V_per_m2": 4.3, "asymmetry": 0.67, "isotope": "51V", "quadrupole_coupling_size_MHz": 5.41, "highest_NQR_line_MHz": 1.1}, "O1": {"Vzz_1e21_V_per_m2": 2.96, "asymmetry": 0.82, "isotope": "17O", "quadrupole_coupling_size_MHz": 1.83, "highest_NQR_line_MHz": 0.499}, "O2": {"Vzz_1e21_V_per_m2": -2.39, "asymmetry": 0.34, "isotope": "17O", "quadrupole_coupling_size_MHz": 1.48, "highest_NQR_line_MHz": 0.434}, "O3": {"Vzz_1e21_V_per_m2": 3.99, "asymmetry": 0.1, "isotope": "17O", "quadrupole_coupling_size_MHz": 2.47, "highest_NQR_line_MHz": 0.74}, "O4": {"Vzz_1e21_V_per_m2": 2.28, "asymmetry": 0.96, "isotope": "17O", "quadrupole_coupling_size_MHz": 1.41, "highest_NQR_line_MHz": 0.376}, "O5": {"Vzz_1e21_V_per_m2": -2.83, "asymmetry": 0.74, "isotope": "17O", "quadrupole_coupling_size_MHz": 1.75, "highest_NQR_line_MHz": 0.484}, "O6": {"Vzz_1e21_V_per_m2": -2.58, "asymmetry": 0.64, "isotope": "17O", "quadrupole_coupling_size_MHz": 1.6, "highest_NQR_line_MHz": 0.448}, "O7": {"Vzz_1e21_V_per_m2": -2.53, "asymmetry": 0.31, "isotope": "17O", "quadrupole_coupling_size_MHz": 1.57, "highest_NQR_line_MHz": 0.462}, "Cl1": {"Vzz_1e21_V_per_m2": 5.66, "asymmetry": 0.1, "Vzz_axis": "at 19° to its shortest bond (to Co)", "isotope": "35Cl", "quadrupole_coupling_size_MHz": 11.2, "highest_NQR_line_MHz": 5.6}, "Cl2": {"Vzz_1e21_V_per_m2": 1.39, "asymmetry": 0.42, "Vzz_axis": "at 84° to its shortest bond (to Ba)", "isotope": "35Cl", "quadrupole_coupling_size_MHz": 2.74, "highest_NQR_line_MHz": 1.41}}}, "ground_state": {"method": "r²SCAN+U", "program": "dft", "energy_above_hull_meV_per_atom": 0, "magnetic_order": "ferromagnetic", "kind_of_order_is_decided_in_this_method": false}, "notes_on_the_results": {"notes": ["By Löwdin's projections, Cl1's p orbital along the axis of Vzz holds 1.82 electrons, and the two across it 1.87 each on average; Cl2's p orbital along the axis of Vzz holds 1.85 electrons, and the two across it 1.84 each on average. These counts move charge from anions to cations, so they compare only between sites with like neighbours, and to about 0.03 electron. In our tests an imbalance of under 0.2 electron followed the gradient poorly.", "Where the asymmetry is near 1, Vzz's sign and axis say little.", "The remaining notes are on the crystal's structure and ground state.", "The magnetic order is undecided, since the lowest states are too close to rank with confidence. The spins lie 7.4 Å or more apart and hardly couple, so they would be paramagnetic at all but the lowest temperatures.", "The gap depends on the order: in r²SCAN+U and on the same k-points, another state, with opposed spins and no net moment, has a gap that is 0.05 eV wider.", "The electrons with a U may settle in several states, and this is the lowest that a search found in this cell."]}, "run_times": {"this_property": ["r²SCAN+U single point with electric field gradients (78 atoms, 32 k-points, spin-polarised): 3.5 min on 16 vCPUs (AMD EPYC).", "r²SCAN+U single point (78 atoms, 32 k-points, spin-polarised): 9.5 min on 16 vCPUs (Intel Xeon).", "Together these used 3.5 vCPU-hours."]}}